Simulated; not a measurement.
{"formula": "Sc2PtSi", "space_group": "P2_1/m", "property": "Bader charges", "method": {"name": "r²SCAN, with Bader's analysis of the density", "program": "our DFT code", "known_error": "In our tests on over 100 crystals, our DFT code's and VASP's mean charges of an element differed by 0.01 e in the median, and by about 0.3 e at most, in perchlorates, where our DFT code's match a calculation with all the electrons."}, "notes": ["A Bader charge is not an oxidation state: in a salt it's usually smaller, and in an alloy it also counts how the atoms share the space.", "Our own script averages the atoms' charges, and gives any maximum of the density on a bond between two like atoms of a non-metal or metalloid to those atoms.", "Electrons between the atoms, as in an electride, count as an atom's unless the density has a maximum there.", "The values leave out spin–orbit coupling."], "structure": {"cell": {"a": 5.409, "b": 4.125, "c": 7.179, "beta": 110.38}, "sites": [["Sc", "2e", 0.2053, 0.25, 0.4386], ["Sc", "2e", 0.2214, 0.25, 0.9143], ["Pt", "2e", 0.6377, 0.25, 0.288], ["Si", "2e", 0.6719, 0.25, 0.7897]], "relaxed_in": "r²SCAN", "starting_structure": "a calculated one from the Alexandria database"}, "values": {"mean_charges_e": {"Sc": 1.63, "Pt": -2.1, "Si": -1.15}, "mean_basin_volumes_Å3": {"Sc": 11.1, "Pt": 28.5, "Si": 24.3}}, "ground_state": {"method": "r²SCAN", "program": "our DFT code", "energy_above_hull_meV_per_atom": 5, "magnetic_order": "none"}, "run_times": {"this_property": ["Our DFT code, r²SCAN single point with Bader charges (8 atoms, 560 k-points): 14 s on 16 vCPUs (Intel Xeon)."]}}